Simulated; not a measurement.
{"formula": "C15H14ClN", "space_group": "Cc", "property": "spin–orbit splittings at the band edges", "method": {"name": "r²SCAN with spin–orbit coupling", "program": "dft", "known_error": "In our tests on 11 semiconductors with no atom heavier than tellurium, r²SCAN's split-off energies were typically 5% under the measured ones (in Carrier and Wei, arXiv:cond-mat/0403409), while its gaps are usually too narrow, and its spin splittings have had only one test against measurement (Sakano et al., arXiv:1205.3005)."}, "notes": ["The bands, and so the gap, were made self-consistent with spin–orbit coupling, with no atom moved.", "Coordinates of k are in the reciprocal axes of the conventional cell.", "The remaining notes are on the crystal's structure and ground state.", "In a crystal of molecules, the gap in r²SCAN+rVV10 was typically 35 to 45% narrower than by G₀W₀ in our tests."], "structure": {"cell": {"a": 7.14, "b": 15.029, "c": 11.407, "beta": 96.92}, "sites": [["C", "4a", 0, 0.0055, 0], ["C", "4a", 0.0014, 0.0866, 0.5132], ["C", "4a", 0.0379, 0.4532, 0.9154], ["C", "4a", 0.0474, 0.3651, 0.8799], ["C", "4a", 0.0707, 0.1464, 0.4228], ["C", "4a", 0.3618, 0.4749, 0.6792], ["C", "4a", 0.3656, 0.4337, 0.1961], ["C", "4a", 0.3835, 0.0089, 0.2201], ["C", "4a", 0.3941, 0.0968, 0.186], ["C", "4a", 0.4264, 0.3383, 0.5637], ["C", "4a", 0.43, 0.4372, 0.5811], ["C", "4a", 0.4358, 0.3771, 0.1146], ["C", "4a", 0.4567, 0.0152, 0.8343], ["C", "4a", 0.4765, 0.1609, 0.2652], ["C", "4a", 0.4887, 0.2541, 0.2325], ["H", "4a", 0.0519, 0.2015, 0.803], ["H", "4a", 0.0536, 0.0333, 0.9226], ["H", "4a", 0.0601, 0.1925, 0.1001], ["H", "4a", 0.0946, 0.4736, 1.0035], ["H", "4a", 0.112, 0.316, 0.942], ["H", "4a", 0.1269, 0.108, 0.3539], ["H", "4a", 0.1796, 0.1919, 0.4622], ["H", "4a", 0.3029, 0.4326, 0.7424], ["H", "4a", 0.3066, 0.4051, 0.2709], ["H", "4a", 0.3193, 0.0408, 0.6592], ["H", "4a", 0.3145, 0.3078, 0.6075], ["H", "4a", 0.3399, 0.1167, 0.0973], ["H", "4a", 0.4019, 0.3211, 0.4701], ["H", "4a", 0.4553, 0.3121, 0.8812], ["N", "4a", 0.4326, 0.2846, 0.1294], ["Cl", "4a", 0.4507, 0.1264, 0.8753]], "relaxed_in": "r²SCAN+rVV10", "starting_structure": "a measured one from the Crystallography Open Database"}, "values": {"r²SCAN_gap_without_the_coupling_eV": 2.65, "r²SCAN_gap_with_the_coupling_eV": 2.65, "valence_top_at": "zone-boundary point k = (0, 1, 0)", "conduction_bottom_at": "zone-boundary point k = (0.5, 0.5, −0.5)", "valence_spin_splitting_meV": 0, "valence_spin_splitting_coefficient_α_eV_Å": "under 0.05", "conduction_spin_splitting_meV": 0, "conduction_spin_splitting_coefficient_α_eV_Å": "under 0.05"}, "ground_state": {"method": "r²SCAN+rVV10", "program": "dft", "energy_above_hull_meV_per_atom": 204, "magnetic_order": "none"}, "notes_on_the_results": {"notes": ["Without the coupling, neither edge is a threefold level that lies clear of the other bands, so no split-off energy is given.", "Spins at the valence edge: the band's two branches lie within 1 meV of each other. Near the zone-boundary point k = (0, 1, 0) they have no splitting that is linear in k, or one with a coefficient under 0.05 eV Å.", "Spins at the conduction edge: the band's two branches lie within 1 meV of each other. Near the zone-boundary point k = (0.5, 0.5, −0.5) they have no splitting that is linear in k, or one with a coefficient under 0.05 eV Å."]}, "run_times": {"this_property": ["r²SCAN single point, 2 runs (62 atoms): 7 s (16 k-points) and 24 s (72 k-points) on 16 vCPUs (Intel Xeon).", "r²SCAN single point with band energies, 2 runs (62 atoms, 16 k-points): 18 s (bands at 27 k-points) and 29 s (bands at 46 k-points) on 16 vCPUs (Intel Xeon).", "r²SCAN+SOC single point with band energies (62 atoms, 16 k-points, with a search for the band edges over many further k-points): 2.3 min on 16 vCPUs (Intel Xeon).", "Together these used 58 vCPU-minutes."]}}